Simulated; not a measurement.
{"formula": "LiPaF6", "space_group": "R-3", "property": "refractive index and optical absorption", "method": {"name": "r²SCAN by independent particles, moved to HSE06's gap, without excitons, local fields, phonons or spin–orbit coupling", "program": "dft", "known_error": "In our tests on 54 crystals with direct gaps over 1.2 eV, it missed the refractive index measured below the gap by 3% on average, while Abbe numbers were about a quarter too high, and absorption near the edge was often only half the measured."}, "notes": ["If p, d or f levels of Pa form a band edge, spin–orbit coupling mixes them, which can brighten a weak or forbidden transition, though not one that parity forbids, and can shrink the spread between polarisations. r²SCAN misplaces the f levels of Pa, so the transitions from or to them are unreliable.", "The onsets share the error of HSE06's gap. In our three tests on gaps that end in an empty f level, HSE06 without spin–orbit coupling lay 0 to 1.1 eV above the measured optical gap.", "Coordinates of k are in the reciprocal axes of the conventional cell.", "The remaining notes are on the crystal's structure and ground state.", "Few compounds of Pa have been made, so a missing competing phase is likelier than usual.", "Where empty 5f levels set the gap, that in r²SCAN can be far narrower than a hybrid functional's, and we haven't tested it against measurement.", "With spin–orbit coupling a gap in r²SCAN is usually too narrow, so it needn't be nearer the real one than the gap without."], "caution": "Some of these results are doubtful; see the notes after them.", "structure": {"cell": {"a": 5.208, "c": 14.435}, "sites": [["Li", "3a", 0, 0, 0], ["Pa", "3b", 0, 0, 0.5], ["F", "18f", 0.0338, 0.3453, 0.5844]], "relaxed_in": "r²SCAN", "starting_structure": "a calculated one from the Open Quantum Materials Database"}, "values": {"refractive_index_at_long_wavelengths": 1.52, "electronic_permittivity": 2.31, "refractive_index_at_589_nm": 1.53, "birefringence_at_long_wavelengths": 0.001, "birefringence_at_589_nm": 0.001, "abbe_number": 67, "onset_of_direct_absorption_at_1_per_μm_eV": 6.85, "onset_above_band_gap_eV": 0.16, "onset_of_direct_absorption_at_10_per_μm_eV": 7.55, "direct_absorption_at_589_nm_per_μm": 0, "efficiency_of_an_ideal_solar_cell_0.5_μm_thick_by_direct_absorption_percent": 0.0}, "ground_state": {"method": "r²SCAN", "program": "dft", "energy_above_hull_meV_per_atom": 0, "magnetic_order": "none"}, "notes_on_the_results": {"notes": ["Every transition is moved up by 1.89 eV, which makes the least direct gap 6.69 eV, as in HSE06. That is also its band gap.", "The transition across r²SCAN's least direct gap, at the zone-boundary point k = (0.5, 0, 0.5), is forbidden or nearly so: its Kane energy 2|p|²/m is under 0.01 eV. No transition at that point up to 3.0 eV higher has a mean Kane energy of 1 eV.", "Some polarisation reaches 1 per μm at 6.82 eV, but from 7.00 to 7.29 eV none does, and only at 7.32 eV do they all. By axis, it is first reached at 6.82 eV across c and 7.32 eV along c. In between, the strongest absorption falls back to 0.48 per μm, at 7.24 eV.", "Up to 14 eV, the mean ε₂, smoothed by 0.1 eV, has 6 peaks, of which the lowest in energy and the most prominent are 2.9 at 8.0 eV, 2.4 at 9.9 eV, 2.8 at 11.2 eV and 3.0 at 13.0 eV.", "Spin–orbit coupling, which is left out, narrows the least direct gap by 0.26 eV, and may move the onsets by as much.", "A weaker band lies below the main absorption, and the onset at 1 per μm may be either's."]}, "run_times": {"this_property": ["HSE06 single point (8 atoms, 4×4×4 k-mesh): 11 s on 16 vCPUs (AMD EPYC).", "r²SCAN single point with independent-particle optics (8 atoms, 162 k-points, 81-point k-mesh for the optics, 66 bands, k·p interpolation between the k-points): 29 s on 4 vCPUs (AMD EPYC).", "r²SCAN single point with independent-particle optics (8 atoms, 162 k-points, 1 k-point for the optics, 28 empty bands): 8 s on 4 vCPUs (AMD EPYC).", "Together these used 5.4 vCPU-minutes."]}}